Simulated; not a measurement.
{"series": "Ions by the loss of X from La(OiPr)2X, in the gas", "what_changes": "the ligand X", "about": "These values are gathered from the members' own records, and the series may have further members that aren't given here. A pair of members is compared in the methods that have both. The methods disagree on it if two put it in opposite orders, each by more than any stated margin, and it's otherwise too close to tell if one is within that margin. Signs are counted likewise. A percentage is null where the mean size is within the margin. Agreement between methods doesn't show that they're right.", "quantities": [{"quantity": "the threshold at 0 K of dissociative attachment, with the electron on what is lost, in eV", "methods_and_checks": ["A threshold is the least energy that an electron has to bring for the parts at rest, with no barrier or resonance calculated, and a negative one means that the step gives out energy. Single points in PySCF, in a triple-zeta basis with diffuse functions (quadruple zeta for CCSD(T)), on ωB97X-D3(BJ) structures, with a shared spin–orbit shift and, unless the value is vertical, zero-point energy. A member may never have been made. Each ion has the lowest form that any start reached. Other isomers weren't searched for, and may lie lower. Thresholds of attachment aren't checked against measurements."], "members": [{"member": "e⁻ + LaH(OiPr)2 → La(OiPr)2 + H⁻ (X = H)", "ωB97M-V": 2.12, "PBE0-D3(BJ)": 2.05, "r²SCAN-D4": 1.98, "B2GP-PLYP-D3(BJ)": 2.13}, {"member": "e⁻ + La(NH2)(OiPr)2 → La(OiPr)2 + NH2⁻ (X = NH2, amido)", "ωB97M-V": 3.25, "PBE0-D3(BJ)": 3.15, "r²SCAN-D4": 3.07, "B2GP-PLYP-D3(BJ)": 3.13}, {"member": "e⁻ + La(OH)(OiPr)2 → La(OiPr)2 + OH⁻ (X = OH, hydroxo)", "ωB97M-V": 3.49, "PBE0-D3(BJ)": 3.35, "r²SCAN-D4": 3.32, "B2GP-PLYP-D3(BJ)": 3.32}], "agreement": {"margin": 0.05, "all methods": {"on_each_member's_sign": {"agree": 3, "disagree": 0}, "on_each_pair's_order": {"agree": 3, "disagree": 0}}, "PBE0-D3(BJ) against ωB97M-V": {"on_each_member's_sign": {"agree": 3, "disagree": 0}, "on_each_pair's_order": {"agree": 3, "disagree": 0}, "mean_difference": -0.103, "mean_absolute_difference_as_percent_of_the_mean_size": 3.5, "mean_absolute_difference_in_changes_between_members_as_percent_of_their_mean_size": 5.1}, "r²SCAN-D4 against ωB97M-V": {"on_each_member's_sign": {"agree": 3, "disagree": 0}, "on_each_pair's_order": {"agree": 3, "disagree": 0}, "mean_difference": -0.163, "mean_absolute_difference_as_percent_of_the_mean_size": 5.5, "mean_absolute_difference_in_changes_between_members_as_percent_of_their_mean_size": 2.9}, "B2GP-PLYP-D3(BJ) against ωB97M-V": {"on_each_member's_sign": {"agree": 3, "disagree": 0}, "on_each_pair's_order": {"agree": 3, "disagree": 0}, "mean_difference": -0.0933, "mean_absolute_difference_as_percent_of_the_mean_size": 3.4, "mean_absolute_difference_in_changes_between_members_as_percent_of_their_mean_size": 13.1}}}, {"quantity": "the threshold at 0 K of dissociative ionisation, in eV", "methods_and_checks": ["A threshold is the least energy that an electron has to bring for the parts at rest, with no barrier or resonance calculated, and a negative one means that the step gives out energy. Single points in PySCF, in a triple-zeta basis with diffuse functions (quadruple zeta for CCSD(T)), on ωB97X-D3(BJ) structures, with a shared spin–orbit shift and, unless the value is vertical, zero-point energy. A member may never have been made. Each ion has the lowest form that any start reached. Other isomers weren't searched for, and may lie lower. The check that follows covers only the members that are marked as within it. On 16 measured thresholds of dissociative ionisation (of halomethanes, three hydrides and three carbonyls), ωB97M-V is off by a mean of 0.25 eV (2.1%), which passes the limit of 3% that was set beforehand, as do its trends."], "members": [{"member": "e⁻ + LaH(OiPr)2 → La(OiPr)2⁺ + H + 2 e⁻ (X = H)", "ωB97M-V": 7.52, "PBE0-D3(BJ)": 7.36, "r²SCAN-D4": 7.36, "B2GP-PLYP-D3(BJ)": 7.36}, {"member": "e⁻ + La(NH2)(OiPr)2 → La(OiPr)2⁺ + NH2 + 2 e⁻ (X = NH2, amido)", "ωB97M-V": 8.56, "PBE0-D3(BJ)": 8.41, "r²SCAN-D4": 8.3, "B2GP-PLYP-D3(BJ)": 8.49}, {"member": "e⁻ + La(OH)(OiPr)2 → La(OiPr)2⁺ + OH + 2 e⁻ (X = OH, hydroxo)", "ωB97M-V": 9.83, "PBE0-D3(BJ)": 9.65, "r²SCAN-D4": 9.64, "B2GP-PLYP-D3(BJ)": 9.78}], "agreement": {"margin": 0.05, "all methods": {"on_each_member's_sign": {"agree": 3, "disagree": 0}, "on_each_pair's_order": {"agree": 3, "disagree": 0}}, "PBE0-D3(BJ) against ωB97M-V": {"on_each_member's_sign": {"agree": 3, "disagree": 0}, "on_each_pair's_order": {"agree": 3, "disagree": 0}, "mean_difference": -0.163, "mean_absolute_difference_as_percent_of_the_mean_size": 1.9, "mean_absolute_difference_in_changes_between_members_as_percent_of_their_mean_size": 1.3}, "r²SCAN-D4 against ωB97M-V": {"on_each_member's_sign": {"agree": 3, "disagree": 0}, "on_each_pair's_order": {"agree": 3, "disagree": 0}, "mean_difference": -0.203, "mean_absolute_difference_as_percent_of_the_mean_size": 2.4, "mean_absolute_difference_in_changes_between_members_as_percent_of_their_mean_size": 4.3}, "B2GP-PLYP-D3(BJ) against ωB97M-V": {"on_each_member's_sign": {"agree": 3, "disagree": 0}, "on_each_pair's_order": {"agree": 3, "disagree": 0}, "mean_difference": -0.0933, "mean_absolute_difference_as_percent_of_the_mean_size": 1.1, "mean_absolute_difference_in_changes_between_members_as_percent_of_their_mean_size": 4.8}}}, {"quantity": "the threshold at 0 K of dissociative attachment, with the electron on what remains, in eV", "methods_and_checks": ["A threshold is the least energy that an electron has to bring for the parts at rest, with no barrier or resonance calculated, and a negative one means that the step gives out energy. Single points in PySCF, in a triple-zeta basis with diffuse functions (quadruple zeta for CCSD(T)), on ωB97X-D3(BJ) structures, with a shared spin–orbit shift and, unless the value is vertical, zero-point energy. A member may never have been made. Each ion has the lowest form that any start reached. Other isomers weren't searched for, and may lie lower. Thresholds of attachment aren't checked against measurements."], "members": [{"member": "e⁻ + LaH(OiPr)2 → La(OiPr)2⁻ + H (X = H)", "ωB97M-V": 2.21, "PBE0-D3(BJ)": 2.06, "r²SCAN-D4": 2.18, "B2GP-PLYP-D3(BJ)": 2.0}, {"member": "e⁻ + La(NH2)(OiPr)2 → La(OiPr)2⁻ + NH2 (X = NH2, amido)", "ωB97M-V": 3.26, "PBE0-D3(BJ)": 3.11, "r²SCAN-D4": 3.12, "B2GP-PLYP-D3(BJ)": 3.13}, {"member": "e⁻ + La(OH)(OiPr)2 → La(OiPr)2⁻ + OH (X = OH, hydroxo)", "ωB97M-V": 4.53, "PBE0-D3(BJ)": 4.35, "r²SCAN-D4": 4.45, "B2GP-PLYP-D3(BJ)": 4.42}], "agreement": {"margin": 0.05, "all methods": {"on_each_member's_sign": {"agree": 3, "disagree": 0}, "on_each_pair's_order": {"agree": 3, "disagree": 0}}, "PBE0-D3(BJ) against ωB97M-V": {"on_each_member's_sign": {"agree": 3, "disagree": 0}, "on_each_pair's_order": {"agree": 3, "disagree": 0}, "mean_difference": -0.16, "mean_absolute_difference_as_percent_of_the_mean_size": 4.8, "mean_absolute_difference_in_changes_between_members_as_percent_of_their_mean_size": 1.3}, "r²SCAN-D4 against ωB97M-V": {"on_each_member's_sign": {"agree": 3, "disagree": 0}, "on_each_pair's_order": {"agree": 3, "disagree": 0}, "mean_difference": -0.0833, "mean_absolute_difference_as_percent_of_the_mean_size": 2.5, "mean_absolute_difference_in_changes_between_members_as_percent_of_their_mean_size": 4.7}, "B2GP-PLYP-D3(BJ) against ωB97M-V": {"on_each_member's_sign": {"agree": 3, "disagree": 0}, "on_each_pair's_order": {"agree": 3, "disagree": 0}, "mean_difference": -0.15, "mean_absolute_difference_as_percent_of_the_mean_size": 4.5, "mean_absolute_difference_in_changes_between_members_as_percent_of_their_mean_size": 4.3}}}]}